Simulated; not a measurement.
{"formula": "PtIrTe4", "space_group": "P2/m", "property": "electric field gradients and quadrupole couplings", "method": {"name": "r²SCAN+rVV10", "program": "dft", "known_error": "These runs use's own PAW data, which differ from the ground state's."}, "notes": ["The gradients are for atoms at rest. Vzz is the tensor's principal value of largest size. A coupling is the size of eQVzz/h, for the isotope's tabulated quadrupole moment Q (Stone, IAEA, INDC(NDS)-0833, 2021). A site's number counts its element's sites in the structure's order.", "Spin–orbit coupling is left out, which can move the gradients at and beside Pt, Ir and Te. In our tests it moved some heavy elements' by next to nothing, and Bi's in Bi₂Se₃ by over half.", "We haven't compared a gradient at Pt with measurement, so the known error doesn't cover it."], "caution": "Some of these results are doubtful; see the notes after them.", "structure": {"cell": {"a": 5.324, "b": 4.006, "c": 6.937, "beta": 90.46}, "sites": [["Pt", "1a", 0, 0, 0], ["Ir", "1f", 0, 0.5, 0.5], ["Te", "2m", 0.2538, 0, 0.3414], ["Te", "2n", 0.251, 0.5, 0.8304]], "relaxed_in": "r²SCAN+rVV10", "starting_structure": "a calculated one from the Alexandria database"}, "values": {"sites": {"Pt": {"Vzz_1e21_V_per_m2": 8.86, "asymmetry": 0.42}, "Ir": {"Vzz_1e21_V_per_m2": 10.6, "asymmetry": 0.04, "Vzz_axis": "at 64° to its shortest bond (to Te)", "isotope": "191Ir", "quadrupole_coupling_size_MHz": 208, "highest_NQR_line_MHz": 104}, "Te1": {"Vzz_1e21_V_per_m2": 15.9, "asymmetry": 0.12}, "Te2": {"Vzz_1e21_V_per_m2": -12.8, "asymmetry": 0.18}}}, "ground_state": {"method": "r²SCAN+rVV10", "program": "dft", "energy_above_hull_meV_per_atom": 0, "magnetic_order": "none"}, "notes_on_the_results": {"notes": ["By Löwdin's projections in the DFT code, Ir's d orbitals hold 8.14 electrons, and dxy + dx²−y² − (dxz + dyz)/2 − dz² is −0.01, with z along the axis of Vzz. These counts move charge from anions to cations, so they compare only between sites with like neighbours, and to about 0.03 electron. A positive imbalance makes Vzz more positive, but uneven p orbitals, which aren't counted, often outweigh it.", "The gradient at Pt is what is left of large parts that cancel.", "The gradient at Ir is less sure than the known error says.", "At Pt, Te1 and Te2, a coarser mesh of k-points may change the gradient by up to a quarter, or by 0.04 × 10²¹ V/m² where it is small."]}, "run_times": {"this_property": ["r²SCAN+rVV10 single point with electric field gradients (6 atoms, 2,640 k-points): 49 s on 16 vCPUs (Intel Xeon).", "r²SCAN+rVV10 single point with electric field gradients on a coarser k-mesh as a check (6 atoms, 1,260 k-points): 98 s on 4 vCPUs (Intel Xeon).", "r²SCAN+rVV10 single point (6 atoms, 600 k-points): 11 s on 16 vCPUs (AMD EPYC).", "Together these used 23 vCPU-minutes."]}}